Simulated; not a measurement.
{"formula": "Ag2ZnGeSe4", "space_group": "I-4", "property": "point defect", "of": {"defect": "Sb on Ge's site"}, "method": {"name": "HSE06 supercell at one k-point, with the atoms held where r²SCAN left them after a search in PBEsol, and corrected for its size", "program": "VASP 6.6.1, with our DFT code for the band gap and the permittivities, and pydefect 0.10.1 for the correction", "known_error": "Twenty donors' levels were 0.13 eV from measured ones on average, but the eight deeper than 0.1 eV were 0.3 off and the worst 1.2."}, "notes": ["Charges from +1 to −1 were calculated, in a supercell of 48 atoms whose images lie 11.0 Å apart. There, at one mean-value k-point, away from Γ, VASP relaxed ten defect structures with PBEsol, and then, with r²SCAN, the best at each charge that the defect held. A relaxation stops, often at its first step in the second functional, once it is predicted to gain under 4 meV more in the first or 8 meV in the second, and that gain is counted. One that runs out of steps may have up to 50 meV left. The size correction (after Kumagai and Oba) uses a static permittivity of 11.1 to 11.2 by axis.", "Only the nearest neighbours are listed, so longer bonds may be left out.", "The remaining notes are on the crystal's structure and ground state.", "r²SCAN puts Cu's and Ag's filled d levels too high, so such a compound's gap is typically 0.6 to 1.1 eV too narrow, and can close."], "structure": {"cell": {"a": 6.005, "c": 11.012}, "sites": [["Ag", "2a", 0, 0, 0], ["Ag", "2c", 0, 0.5, 0.25], ["Zn", "2b", 0, 0, 0.5], ["Ge", "2d", 0, 0.5, 0.75], ["Se", "8g", 0.2171, 0.2576, 0.6261]], "relaxed_in": "r²SCAN", "starting_structure": "a guess, made by putting other elements into another crystal's structure, and relaxing or resizing it with learned potentials"}, "values": {"host_band_gap_eV": 1.26, "stable_charges": [1, 0], "transition_levels": [{"charges": "+1/0", "above_valence_band_eV": 0.99, "below_conduction_band_eV": 0.26}]}, "ground_state": {"method": "r²SCAN", "program": "our DFT code", "energy_above_hull_meV_per_atom": 0, "magnetic_order": "none"}, "notes_on_the_results": {"notes": ["VASP then ran HSE06 on three of the defect's structures and on the perfect cell, with the atoms held. Those are the states that were stable in r²SCAN or might become so, and the hybrid hasn't tested any other charge. The valence-band top is the perfect cell's highest level, moved by r²SCAN's step from its k-point to the true top, and the gap of 1.3 eV is HSE06's by our DFT code.", "As the Fermi level rises through the gap, the defect's charge goes from +1 to 0. (+1/0) lies 0.99 eV above the valence-band top and 0.26 eV below the conduction-band bottom. No negative state was found to be stable in the gap (though the crossing (0/−1) lies only 0.15 eV inside the conduction band).", "Counting from the valence-band top, the study from r²SCAN's energies, in the same gap, has (+1/0) at 0.81 eV; (0/−1) at 1.24 eV.", "At a charge of +1, it has 4 Se at 2.54 Å, where Ge had 4 Se at 2.38 Å. At a charge of 0, with one unpaired electron and 82% of the atoms' spin on four Se and one Sb, it has 4 Se at 2.65 Å, where Ge had 4 Se at 2.38 Å."]}, "run_times": {"this_property": ["Our DFT code, r²SCAN single point (8 atoms, 4×4×4 k-mesh): 9 s on 4 vCPUs (AMD EPYC).", "Our DFT code, HSE06 single point with band energies (8 atoms, 75 k-points, bands at 2 k-points): 84 s on 16 vCPUs (AMD EPYC).", "Our DFT code, r²SCAN single point with band energies (8 atoms, 5×5×5 k-mesh, bands at 4 k-points): 14 s on 4 vCPUs (AMD EPYC).", "Our DFT code, r²SCAN DFPT Γ-point phonons, permittivity and Born charges with their ground state (8 atoms, 200 k-points, further k-points of its own for the field's response): 1.9 min on 16 vCPUs (AMD EPYC).", "pydefect, finite-size charge corrections, 17 runs: 1 to 3 s each on 4 vCPUs, summing to 40 s.", "Its runs, timed or not, include those on the perfect crystal, and the semilocal search for the defect's structures."]}}